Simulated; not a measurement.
{"material": "amorphous Si oxynitride with 90% N", "nominal_atomic_percent": {"N": 52.17, "O": 5.8, "Si": 42.03}, "how_its_cells_were_made": "The learned potential PET-MAD-S 1.6 cooled 6 melts of about 100 atoms (starting temperature 3800 to 4100 K) at 83 to 91 K/ps, with its pressure corrected to DFT's, to 45% of their starting temperature, and then to 300 K in a few ps. VASP, in r²SCAN+rVV10 without spin, then relaxed each glass's atoms and volume at 0 K. Springs kept the hot anions from pairing. So fast a quench leaves more disorder than a real glass has, and the composition may really crystallise or unmix.", "cell": "Number 2 of 6. One cell's values scatter about the glass's.", "atoms_in_the_cell": {"N": 52, "O": 6, "Si": 42}, "structure": {"method": "A learned potential's quench, last relaxed in r²SCAN+rVV10 by our DFT code.", "cubic_cell_side_angstrom": 10.355, "positions_angstrom": {"N": [[1.32, 3.83, 7.86], [5.6, 9.58, 4.32], [5.77, 2.16, 4.63], [6.5, 7.86, 0.93], [7.4, 8.03, 5.03], [7.86, 0.05, 0.47], [0.86, 2.43, 10.15], [2.06, 7.32, 8.92], [9.32, 7.06, 1.32], [5.13, 9.84, 1.26], [7.19, 10.35, 6.3], [9.74, 0.16, 5.68], [8.28, 2.54, 5.8], [1.55, 0.89, 7.15], [5.86, 3.88, 9.32], [8.52, 4.14, 8.02], [2.07, 3.48, 2.56], [0.03, 8.65, 7.56], [8.57, 9.13, 2.93], [9.99, 1.2, 1.56], [4.49, 0.63, 6.52], [5.39, 6.49, 5.11], [6.32, 6.31, 7.87], [9.6, 4.32, 1.37], [1.26, 1.96, 4.33], [9.16, 0.8, 8.25], [2.72, 6.98, 3.73], [5.97, 4.13, 6.38], [10.19, 7.5, 4.68], [3.57, 5.45, 7.33], [5.03, 8.54, 6.9], [1.51, 9.39, 5.21], [4.61, 6.72, 9.56], [10.26, 5.87, 9.34], [7.73, 0.83, 3.48], [0.12, 5.97, 6.88], [1.2, 9.93, 9.77], [7.64, 5.95, 2.92], [6.32, 1.31, 8.69], [3.84, 1.05, 3.41], [6.13, 9.19, 8.95], [7.35, 5.5, 0.03], [0.99, 8.43, 2.56], [3.18, 8.15, 1.01], [10.11, 4.73, 3.99], [8.16, 5.44, 5.52], [3.41, 2.92, 6.18], [2.45, 0.89, 1.51], [2.84, 4.53, 10.04], [8.27, 2.61, 10.26], [1.44, 5.93, 1.42], [3.48, 2.1, 8.82]], "O": [[1.8, 4.67, 5.23], [7.82, 3.35, 3.19], [5.05, 7.3, 2.89], [4.86, 2.03, 0.75], [3.93, 5.41, 2.05], [4.3, 4.49, 4.28]], "Si": [[10.27, 5.78, 0.7], [5.91, 5.58, 9.43], [0.38, 10.33, 8.18], [10.26, 8.89, 5.85], [7.18, 6.43, 4.53], [5.51, 7.76, 8.31], [1.07, 0.9, 0.6], [7.41, 2.24, 4.29], [2.17, 7.27, 2.09], [6.5, 9.43, 0.24], [4.24, 6.04, 3.64], [4.86, 3.37, 5.33], [8.57, 0.28, 2.07], [7.7, 4.04, 6.47], [3.21, 5.93, 9.0], [4.88, 0.7, 4.77], [2.63, 4.68, 1.43], [2.49, 4.27, 6.64], [7.41, 9.64, 4.31], [7.62, 3.98, 9.54], [2.36, 1.8, 3.0], [9.75, 2.73, 0.72], [3.24, 1.52, 7.19], [4.2, 0.82, 1.68], [5.26, 5.64, 6.71], [0.46, 7.09, 8.17], [7.61, 6.64, 1.28], [5.12, 2.33, 9.47], [2.24, 8.58, 10.02], [8.51, 0.97, 6.6], [1.02, 0.7, 5.49], [8.78, 4.59, 2.89], [9.83, 5.87, 5.3], [2.13, 3.15, 9.25], [5.87, 10.24, 7.45], [10.16, 4.71, 8.05], [1.17, 3.75, 4.03], [5.69, 8.25, 5.4], [7.9, 1.13, 9.45], [1.55, 8.11, 4.18], [9.72, 7.98, 2.71], [4.9, 8.17, 1.56]]}}, "density": {"method": "The volume that VASP's r²SCAN+rVV10 gave after the learned potential's quench.", "known_error": "It was 4% from the measured density (root mean square) in 45 oxide glasses and dense films.", "g_per_cm3": 3.0}, "thermal_conductivity": {"method": "Calculated by the harmonic theory of Allen and Feldman, in r²SCAN+rVV10 without spin, by our plane-wave PAW DFT code. That relaxed the cell's atoms again at its volume, to 0.003 eV/Å, and found its force constants by perturbation theory, at 500 eV and Γ. They were interpolated to 4×4×4 wavevectors, with the long-ranged forces of the Born charges. A mode's diffusivity sums its couplings to the others by the heat flux, and we gave that sum's delta function a Gaussian's standard deviation of 1.9 meV, which is four spacings of the lower half of the modes. The modes have Bose–Einstein statistics, and the structure is frozen at every temperature. Anharmonicity, the long free paths of sound waves, any electrons' heat and a film's interfaces are left out.", "known_error": "It usually reads low, and it failed its check on films. For about 55 bulk oxide glasses at room temperature, it gave a median 0.8 of the measured value, and 0.65 to 1.1 for eight in ten. About a quarter of those were measured as diffusivities, which we multiplied by our own heat capacities. For 19 oxide and nitride films the median was 0.8 too, but that range was 0.5 to 1.6, and it predicted the changes between one laboratory's films no better than assuming none. In–Zn and In–Ga–Zn oxides read 0.45 to 0.75, and no oxide of Hf or Zr could be checked. Other temperatures are nearly unchecked, and the cold values can be much lower still, as Si₃N₄'s was at 100 K.", "cautions": ["Some of these results are doubtful; see the notes after them."], "at_300_k_w_per_m_k": 1.47, "along_x_y_and_z_at_300_k_w_per_m_k": [1.32, 1.62, 1.46], "by_temperature_w_per_m_k": {"100 K": 0.519, "150 K": 0.851, "200 K": 1.12, "250 K": 1.32, "300 K": 1.47, "400 K": 1.68, "500 K": 1.8, "600 K": 1.88}, "notes_on_the_results": {"cautions": ["In this cell, halving or doubling the Gaussian changes the value at 100 K by 21%."]}}, "dielectric_response": {"method": "Perturbation theory in r²SCAN+rVV10 by our DFT code, on a shifted 2×2×2 mesh, with the ions' part from the harmonic modes at Γ. One soft mode can dominate that part in a cell.", "known_error": "These weren't themselves checked against measurements. In 356 oxide cells both constants were a median 2% above those of a method in VASP, whose static constant erred by about 25% against measured oxides. That one was 1.6 to 1.8 times too high for five of nine films with much La or Zr, and only 0.4 to 0.6 of the four highest measured constants, those of Nb₂O₅, SrTa₂O₆, LaLuO₃ and a bismuth borate.", "electronic_dielectric_constant": 3.99, "static_dielectric_constant": 8.03, "mean_born_charges_e": {"N": -2.42, "O": -2.07, "Si": 3.29}}, "run_times": ["r²SCAN+rVV10 relaxation, perturbation theory with a field and Allen–Feldman sums in our DFT code (100 atoms): 361 s on 16 vCPUs (AMD EPYC)."]}